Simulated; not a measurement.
{"formula": "ScCoIr", "space_group": "Imma", "property": "Bader charges", "method": {"name": "r²SCAN, with Bader's analysis of the density", "program": "our DFT code", "known_error": "In our tests on over 100 crystals, our DFT code's and VASP's mean charges of an element differed by 0.01 e in the median, and by about 0.3 e at most, in perchlorates, where our DFT code's match a calculation with all the electrons."}, "notes": ["A Bader charge is not an oxidation state: in a salt it's usually smaller, and in an alloy it also counts how the atoms share the space.", "Our own script averages the atoms' charges, and gives any maximum of the density on a bond between two like atoms of a non-metal or metalloid to those atoms.", "Electrons between the atoms, as in an electride, count as an atom's unless the density has a maximum there.", "The values leave out spin–orbit coupling.", "The remaining notes are on the crystal's structure and ground state.", "r²SCAN puts the magnetic metals Cr, Fe and Co too low in energy beside many of their compounds, so one that has been made can seem unstable, most of all where that element is among its competing phases.", "r²SCAN can give a metal moments that are too large, or that the real one lacks, and can choose the wrong order."], "structure": {"cell": {"a": 4.819, "b": 5.419, "c": 6.997}, "sites": [["Sc", "4e", 0, 0.25, 0.6192], ["Co", "4c", 0.25, 0.25, 0.25], ["Ir", "4a", 0, 0, 0]], "relaxed_in": "r²SCAN", "starting_structure": "a calculated one from the Alexandria database"}, "values": {"mean_charges_e": {"Sc": 1.6, "Co": -0.12, "Ir": -1.48}, "mean_basin_volumes_Å3": {"Sc": 10.5, "Co": 13.1, "Ir": 22.0}}, "ground_state": {"method": "r²SCAN", "program": "our DFT code", "energy_above_hull_meV_per_atom": 95, "magnetic_order": "ferromagnetic"}, "run_times": {"this_property": ["Our DFT code, r²SCAN single point with Bader charges (6 atoms, 10×10×10 k-mesh, spin-polarised): 41 s on 4 vCPUs (AMD EPYC)."]}}